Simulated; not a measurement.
{"formula": "ZrRuSb", "space_group": "F-43m", "property": "Mössbauer parameters", "of": {"nucleus": "99Ru"}, "method": {"name": "r²SCAN", "program": "dft", "known_error": "In our tests its isomer shifts missed 11 measured ones by 0.06 mm/s on average, of a range of 1.9."}, "notes": ["The parameters are for atoms at rest. Velocities are for the γ ray of 89.4 keV.", "The isomer shift is against Ru metal, from the density at the nucleus by a straight line that is fitted to the measured shifts of 11 sites. Four of those are complex ions, which we calculated in salts of our own choice.", "The values leave out spin–orbit coupling."], "structure": {"cell": {"a": 6.314}, "sites": [["Zr", "4a", 0, 0, 0], ["Ru", "4c", 0.25, 0.25, 0.25], ["Sb", "4b", 0.5, 0.5, 0.5]], "relaxed_in": "r²SCAN", "starting_structure": "a calculated one from the Materials Project"}, "values": {"sites": {"Ru": {"isomer_shift_mm_per_s": -0.27, "quadrupole_coupling_mm_per_s": 0}}}, "ground_state": {"method": "r²SCAN", "program": "dft", "energy_above_hull_meV_per_atom": 60, "magnetic_order": "none"}, "notes_on_the_results": {"notes": ["By Löwdin's projections, Ru's d orbitals hold 7.61 electrons. These counts move charge from anions to cations, so they compare only between sites with like neighbours, and to about 0.03 electron."]}, "run_times": {"this_property": ["r²SCAN single point with electric field gradients, 2 runs (3 atoms): 10 s (18×18×18 k-mesh) and 23 s (25×25×25 k-mesh) on 4 vCPUs (AMD EPYC).", "r²SCAN single point (3 atoms, 15×15×15 k-mesh): 8 s on 4 vCPUs (AMD EPYC).", "Together these used 2.7 vCPU-minutes."]}}